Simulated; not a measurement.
{"formula": "C2H6N4S", "space_group": "C2/c", "property": "electric field gradients and quadrupole couplings", "method": {"name": "r²SCAN+rVV10", "program": "dft", "known_error": "In our tests on 74 crystals, 83 quadrupole couplings of various elements lay typically 10% from the measured ones, and within 25% four times in five, though small ones can be far off."}, "notes": ["The gradients are for atoms at rest. Vzz is the tensor's principal value of largest size. A coupling is the size of eQVzz/h, for the isotope's tabulated quadrupole moment Q (Stone, IAEA, INDC(NDS)-0833, 2021). A site's number counts its element's sites in the structure's order.", "Our tests had no ²H, and no ¹⁴N in a molecule. Where water or a CH₃, NH₃ or NH₄ group turns, a measured coupling is an average, and can be far smaller.", "The remaining notes are on the crystal's structure and ground state.", "In a crystal of molecules, the gap in r²SCAN+rVV10 was typically 35 to 45% narrower than by G₀W₀ in our tests."], "structure": {"cell": {"a": 13.436, "b": 5.314, "c": 13.514, "beta": 94.47}, "sites": [["C", "8f", 0.1604, -0.0041, 0.0879], ["C", "8f", 0.1873, 0.2846, 0.3647], ["H", "8f", 0.0419, 0.1676, 0.3349], ["H", "8f", 0.0491, 0.1986, 0.0156], ["H", "8f", 0.0577, 0.4829, 0.3686], ["H", "8f", 0.1689, 0.2904, 0.9893], ["H", "8f", 0.1793, 0.0606, 0.7992], ["H", "8f", 0.2007, 0.455, 0.6581], ["N", "8f", 0.088, 0.3159, 0.3522], ["N", "8f", 0.1236, 0.1848, 0.031], ["N", "8f", 0.2239, 0.0632, 0.3393], ["N", "8f", 0.2399, 0.4769, 0.4061], ["S", "8f", 0.0755, 0.1786, 0.6502]], "relaxed_in": "r²SCAN+rVV10", "starting_structure": "a measured one from the Crystallography Open Database"}, "values": {"sites": {"C1": {"Vzz_1e21_V_per_m2": 3.01, "asymmetry": 0.05}, "C2": {"Vzz_1e21_V_per_m2": 2.75, "asymmetry": 0.2}, "H1": {"Vzz_1e21_V_per_m2": 3.26, "asymmetry": 0.2, "isotope": "2H", "quadrupole_coupling_size_MHz": 0.225, "highest_NQR_line_MHz": 0.18}, "H2": {"Vzz_1e21_V_per_m2": 3.62, "asymmetry": 0.16, "isotope": "2H", "quadrupole_coupling_size_MHz": 0.25, "highest_NQR_line_MHz": 0.198}, "H3": {"Vzz_1e21_V_per_m2": 3.66, "asymmetry": 0.17, "isotope": "2H", "quadrupole_coupling_size_MHz": 0.253, "highest_NQR_line_MHz": 0.2}, "H4": {"Vzz_1e21_V_per_m2": 2.84, "asymmetry": 0.22, "isotope": "2H", "quadrupole_coupling_size_MHz": 0.196, "highest_NQR_line_MHz": 0.158}, "H5": {"Vzz_1e21_V_per_m2": 3.33, "asymmetry": 0.18, "isotope": "2H", "quadrupole_coupling_size_MHz": 0.23, "highest_NQR_line_MHz": 0.183}, "H6": {"Vzz_1e21_V_per_m2": 3.28, "asymmetry": 0.19, "isotope": "2H", "quadrupole_coupling_size_MHz": 0.227, "highest_NQR_line_MHz": 0.181}, "N1": {"Vzz_1e21_V_per_m2": -8.18, "asymmetry": 0.27, "Vzz_axis": "at 88° to the line to its nearest atom, an H", "isotope": "14N", "quadrupole_coupling_size_MHz": 4.04, "highest_NQR_line_MHz": 3.3}, "N2": {"Vzz_1e21_V_per_m2": -6.54, "asymmetry": 0.37, "Vzz_axis": "at 86° to the line to its nearest atom, an H", "isotope": "14N", "quadrupole_coupling_size_MHz": 3.23, "highest_NQR_line_MHz": 2.73}, "N3": {"Vzz_1e21_V_per_m2": -7.32, "asymmetry": 0.38, "Vzz_axis": "at 83° to the line to its nearest atom, an H", "isotope": "14N", "quadrupole_coupling_size_MHz": 3.62, "highest_NQR_line_MHz": 3.06}, "N4": {"Vzz_1e21_V_per_m2": 6.69, "asymmetry": 0.6, "Vzz_axis": "at 27° to its shortest bond (to C)", "isotope": "14N", "quadrupole_coupling_size_MHz": 3.31, "highest_NQR_line_MHz": 2.98}, "S": {"Vzz_1e21_V_per_m2": 21.2, "asymmetry": 0.49, "isotope": "33S", "quadrupole_coupling_size_MHz": 35.5, "highest_NQR_line_MHz": 18.4}}}, "ground_state": {"method": "r²SCAN+rVV10", "program": "dft", "energy_above_hull_meV_per_atom": 34, "magnetic_order": "none"}, "notes_on_the_results": {"notes": ["By Löwdin's projections, N1's p orbital along the axis of Vzz holds 1.68 electrons, and the two across it 1.28 each on average; N3's p orbital along the axis of Vzz holds 1.65 electrons, and the two across it 1.29 each on average; N4's p orbital along the axis of Vzz holds 1.11 electrons, and the two across it 1.48 each on average. These counts move charge from anions to cations, so they compare only between sites with like neighbours, and to about 0.03 electron. In our tests such counts followed large changes of a gradient, but not always those of about 10%.", "The remaining notes are on the crystal's structure and ground state.", "Its volume ends 6% smaller than in the measured structure from which it began. The calculation leaves out thermal and zero-point expansion."]}, "run_times": {"this_property": ["r²SCAN+rVV10 single point with electric field gradients (52 atoms, 80 k-points): 21 s on 16 vCPUs (Intel Xeon).", "r²SCAN+rVV10 single point (52 atoms, 80 k-points): 33 s on 16 vCPUs (Intel Xeon).", "Together these used 14 vCPU-minutes."]}}